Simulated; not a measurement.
{"formula": "(H3O)2HfF6", "space_group": "P-3m1", "property": "effective masses", "method": {"name": "r²SCAN+rVV10 without spin–orbit coupling or phonons, as the bare bands' conductivity masses, averaged over each edge's carriers at 300 K", "program": "The DFT code and BoltzTraP2 26.3.1"}, "notes": ["A carrier's mass is the harmonic mean over directions.", "The distance to the next band is the least at one k-point, among the states within 0.1 eV of the edge.", "Coordinates of k are in the reciprocal axes of the conventional cell.", "The remaining notes are on the crystal's structure and ground state.", "In a crystal of molecules, the gap in r²SCAN+rVV10 was typically 35 to 45% narrower than by G₀W₀ in our tests."], "caution": "Some of these results are doubtful; see the notes after them.", "structure": {"cell": {"a": 6.693, "c": 4.781}, "sites": [["Hf", "1a", 0, 0, 0], ["O", "2d", "1/3", "2/3", 0.4595], ["H", "6i", 0.2522, 0.7478, 0.3798], ["F", "6i", 0.1411, 0.8589, 0.2396]], "relaxed_in": "r²SCAN+rVV10", "starting_structure": "a calculated one, made by putting other elements into a structure from the Materials Project or the Crystallography Open Database and relaxing it with the learned potential PET-OMat"}, "values": {"electron_mass_mₑ": 0.64, "electron_masses_by_direction_mₑ": {"in the ab plane": 0.63, "along c": 0.66}, "electron_density_of_states_mass_mₑ": 0.63, "effective_density_of_conduction_states_at_300_K_per_cm3": 1.3e+19, "conduction_bottom_at": "Γ", "distance_to_the_next_conduction_band_eV": 0.64, "hole_mass_mₑ": 19, "hole_masses_by_direction_mₑ": {"in the ab plane": 36, "along c": 10}, "hole_density_of_states_mass_mₑ": 32, "effective_density_of_valence_states_at_300_K_per_cm3": 4.6e+21, "valence_top_at": "near k = (0, 0.47, 0.29)", "distance_to_the_next_valence_band_eV": 0.0}, "ground_state": {"method": "r²SCAN+rVV10", "program": "dft", "energy_above_hull_meV_per_atom": 55, "magnetic_order": "none"}, "notes_on_the_results": {"notes": ["The remaining notes are on the crystal's structure and ground state.", "The crystal's relaxation moved far from the starting structure.", "The crystal lies 55 meV per atom above another structure of this formula, one built by analogy with a form of ZrO₂H₆F₆, in space group C2/c."], "on_the_method": {"known_error": "We have no test on crystals of molecules or on bands as narrow as its holes', whose masses depend strongly on the functional, and whose real carriers often hop as small polarons."}}, "run_times": {"this_property": ["r²SCAN+rVV10 single point with band energies, 2 runs (15 atoms, 60 k-points): 7 s (bands at 1 k-point) and 10 s (bands at 37 k-points) on 4 vCPUs (Intel Xeon).", "r²SCAN+rVV10 single point with band energies, 4 runs (15 atoms, 60 k-points): from 9 s (bands at 115 k-points) to 17 s (bands at 320 k-points) on 16 vCPUs (Intel Xeon), summing to 49 s.", "BoltzTraP2, band interpolation and Boltzmann transport (15 atoms, 9 bands, 339 irreducible k-points): 3 s on 4 vCPUs (AMD EPYC).", "Together these used 14 vCPU-minutes."]}}